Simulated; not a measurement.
{"formula": "NiCr2Te4", "space_group": "Fd-3m", "property": "orbital make-up of the electronic states", "method": {"name": "r²SCAN, with Löwdin's projections of the states", "program": "our DFT code", "known_error": "In our tests on 61 crystals, our DFT code and VASP agreed within 0.05 eV on a centre and 1 point on a share nine times in ten, but another choice of orbitals often changes a share by 10 to 60% of itself, and typically moves a centre by 0.1 eV, or by 0.3 for an early metal's d and 0.7 for a metal's p."}, "notes": ["Our DFT code projects the states on free atoms' orbitals, made orthogonal by Löwdin's method, and our own script averages over energy, so counts and shares are approximate.", "A shell's centre is the mean energy of the middle 80% of its filled states, over all its element's atoms, and its marks are the means around their 10% and 90% points. Its count includes its share of the bonds, so a formally empty shell has one too.", "Energies are from the Fermi level, and states are counted down to −12 eV, or −17 for Cr 3d, Te 5s and Te 5p. A shell may have gaps between its marks, so its centre is a mean and needn't be a level. Weight in a distant band can pull a mark far out, and the centre too.", "Densities of states are of both spins, and are converged to about 5%, except beside narrow peaks and in dips. Those at the Fermi level are averaged over about 0.1 eV, so beside a steep edge they take in its tail.", "The rest of the states lies in shells that aren't named, such as most elements' outer s, or in no orbital, as between the atoms. Most metals' empty p shells aren't projected on, so their neighbours' counts and shares take in part of that weight.", "These states are calculated without spin–orbit coupling, which would split Te 5p.", "The remaining notes are on the crystal's structure and ground state.", "r²SCAN can give a metal moments that are too large, or that the real one lacks, and can choose the wrong order."], "values": {"filled_shells": {"Ni 3d": {"electrons_per_atom": 8.9, "centre_eV": -1.54, "lower_mark_eV": -3.2, "upper_mark_eV": -0.4}, "Cr 3d": {"electrons_per_atom": 4.9, "centre_eV": -1.96, "lower_mark_eV": -4.0, "upper_mark_eV": -0.8}, "Te 5s": {"electrons_per_atom": 1.8, "centre_eV": -11.24, "lower_mark_eV": -12.1, "upper_mark_eV": -8.9}, "Te 5p": {"electrons_per_atom": 4.4, "centre_eV": -2.9, "lower_mark_eV": -4.8, "upper_mark_eV": -0.9}}, "states_at_the_fermi_level_per_eV_per_atom": 0.6, "mean_states_per_eV_per_atom_in_ranges_from_the_fermi_level": {"−1.5 to 0 eV": 1.25, "−0.3 to 0 eV": 0.76, "0 to 0.3 eV": 0.36, "0 to 1.5 eV": 0.3}, "shares_at_the_fermi_level_percent": {"Te 5p": 38, "Ni 3d": 38, "Cr 3d": 16, "Te 5s": 2, "the rest": 6}, "states_at_the_fermi_level_per_eV_per_atom_of_its_element": {"Ni 3d": 1.59, "Cr 3d": 0.34, "Te 5s": 0.019, "Te 5p": 0.4}}, "structure": {"origin_choice": 2, "cell": {"a": 11.088}, "sites": [["Ni", "8a", 0.125, 0.125, 0.125], ["Cr", "16d", 0.5, 0.5, 0.5], ["Te", "32e", 0.2539, 0.2539, 0.2539]], "relaxed_in": "r²SCAN", "starting_structure": "a calculated one, made by putting other elements into a structure from the Materials Project or the Crystallography Open Database and relaxing it with the learned potential PET-OMat"}, "ground_state": {"method": "r²SCAN", "program": "our DFT code", "energy_above_hull_meV_per_atom": 32, "magnetic_order": "ferrimagnetic"}, "notes_on_the_results": {"notes": ["Within 1.5 eV of the Fermi level the density of states, per eV and atom and averaged over about 0.1 eV, is highest (2.39) at −1.45 eV. It stays above half of that from −1.63 to −1.18 eV, which reaches beyond those 1.5 eV. Within 1.5 eV of the Fermi level it is lowest (0.13) at +0.90 eV."]}, "run_times": {"this_property": ["Our DFT code, r²SCAN single point with density of states (14 atoms, 6×6×6 k-mesh, 10×10×10 k-mesh for the density of states, spin-polarised): 41 s on 16 vCPUs (AMD EPYC)."]}}